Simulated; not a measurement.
{"formula": "YVO3", "space_group": "Pnma", "property": "Bader charges", "method": {"name": "r²SCAN+U (U = 1 eV on V), with Bader's analysis of the density", "program": "our DFT code", "known_error": "In our tests on over 100 crystals, our DFT code's and VASP's mean charges of an element differed by 0.01 e in the median, and by about 0.3 e at most, in perchlorates, where our DFT code's match a calculation with all the electrons."}, "notes": ["A Bader charge is not an oxidation state: in a salt it's usually smaller, and in an alloy it also counts how the atoms share the space.", "Our own script averages the atoms' charges, and gives any maximum of the density on a bond between two like atoms of a non-metal or metalloid to those atoms.", "The remaining notes are on the crystal's structure and ground state.", "In our tests on oxides, the gap in r²SCAN with a U missed measured ones by 0.5 eV on average, and was about as often too wide as too narrow.", "r²SCAN+U can choose the wrong magnetic order, or give one to a crystal that really has none."], "structure": {"cell": {"a": 5.683, "b": 7.534, "c": 5.273}, "sites": [["Y", "4c", 0.0711, 0.25, 0.4808], ["V", "4a", 0, 0, 0], ["O", "4c", 0.4559, 0.25, 0.6141], ["O", "8d", 0.189, 0.5567, 0.695]], "relaxed_in": "r²SCAN+U (U = 1 eV on V)", "starting_structure": "a measured one from the Crystallography Open Database"}, "values": {"mean_charges_e": {"Y": 2.23, "V": 1.92, "O": -1.38}, "mean_basin_volumes_Å3": {"Y": 12.0, "V": 7.8, "O": 12.2}}, "ground_state": {"method": "r²SCAN+U", "program": "our DFT code", "energy_above_hull_meV_per_atom": 0, "magnetic_order": "ferromagnetic"}, "run_times": {"this_property": ["Our DFT code, r²SCAN+U single point with Bader charges (20 atoms, 200 k-points, spin-polarised): 31 s on 16 vCPUs (AMD EPYC)."]}}